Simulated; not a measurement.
{"formula": "Ba4CaZr5O15", "space_group": "I-42m", "property": "lattice thermal conductivity", "of": {"temperature_K": 300}, "method": {"name": "harmonic phonons by finite displacements in r²SCAN", "program": "Our DFT code for the forces and phonopy 4.13 for the interpolation, with our own scripts for the force constants and sums", "known_error": "In our tests of r²SCAN, 11 of 136 crystals with a measured structure had an imaginary mode, and in 7 crystals whose lowest mode was at 20i to 73i cm⁻¹, VASP's lay within 9 cm⁻¹ of it."}, "notes": ["The remaining notes are on the crystal's structure and ground state.", "The gap in r²SCAN is typically 20 to 30% too narrow, by our tests."], "caution": "Some of these results are doubtful; see the notes after them.", "structure": {"cell": {"a": 5.881, "c": 42.026}, "sites": [["Ba", "2a", 0, 0, 0], ["Ba", "2b", 0, 0, 0.5], ["Ba", "4e", 0, 0, 0.0999], ["Ba", "4e", 0, 0, 0.2011], ["Ba", "4e", 0, 0, 0.3988], ["Ca", "4e", 0, 0, 0.3002], ["Zr", "4d", 0, 0.5, 0.25], ["Zr", "8h", 0, 0.5, 0.0504], ["Zr", "8h", 0, 0.5, 0.1514], ["O", "4c", 0, 0.5, 0], ["O", "8h", 0, 0.5, 0.1009], ["O", "8h", 0, 0.5, 0.2007], ["O", "8i", 0.1954, 0.1954, 0.2541], ["O", "8i", 0.2051, 0.2051, 0.654], ["O", "8i", 0.2117, 0.2117, 0.85], ["O", "8i", 0.2298, 0.2298, 0.0504], ["O", "8i", 0.2299, 0.2299, 0.4497]], "relaxed_in": "r²SCAN", "starting_structure": "a calculated one from the Materials Project"}, "values": {"conductivity_W_per_m_K": null}, "ground_state": {"method": "r²SCAN", "program": "our DFT code", "energy_above_hull_meV_per_atom": 29, "magnetic_order": "none"}, "notes_on_the_results": {"notes": ["No conductivity was calculated, since the Boltzmann equation needs every phonon to be real.", "There are imaginary modes at 4 of the 4 wavevectors that were calculated. The lowest calculated mode is 120i cm⁻¹ at Γ. It has 66% of its kinetic energy on O and 33% on Ca, and moves the atoms mostly perpendicular to c. O moves furthest. So the crystal would distort at 0 K, unless zero-point motion prevents it. Heat can make such a structure stable, which harmonic phonons can't show.", "The remaining notes are on the crystal's structure and ground state.", "Learned potentials relaxed some other structures of this formula and put them higher, and DFT didn't calculate them, so one may still be lower."]}, "run_times": {"this_property": ["Our DFT code, r²SCAN single point, 196 runs: from 52 s (50 atoms, 4×4×4 k-mesh) to 7.4 min (100 atoms, 32 k-points) on 16 vCPUs, summing to 9.2 h.", "Our DFT code, r²SCAN DFPT permittivity and Born charges with their ground state (50 atoms, 25 k-points, further k-points of its own for the field's response): 90 s on 16 vCPUs (Intel Xeon).", "phonopy, phonon spectrum and thermal properties from given force constants (50 atoms): 16 s on 4 vCPUs (AMD EPYC).", "phonopy, phonon density of states from given force constants (50 atoms): 7 s on 4 vCPUs (AMD EPYC).", "Together these used 147 vCPU-hours."]}}